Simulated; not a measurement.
{"formula": "La2Ni3Ga2", "space_group": "Cmcm", "property": "orbital make-up of the electronic states", "method": {"name": "r²SCAN, with Löwdin's projections of the states", "program": "our DFT code", "known_error": "In our tests on 61 crystals, our DFT code and VASP agreed within 0.05 eV on a centre and 1 point on a share nine times in ten, but another choice of orbitals often changes a share by 10 to 60% of itself, and typically moves a centre by 0.1 eV, or by 0.3 for an early metal's d and 0.7 for a metal's p."}, "notes": ["Our DFT code projects the states on free atoms' orbitals, made orthogonal by Löwdin's method, and our own script averages over energy, so counts and shares are approximate.", "A shell's centre is the mean energy of the middle 80% of its filled states, over all its element's atoms, and its marks are the means around their 10% and 90% points. Its count includes its share of the bonds, so a formally empty shell has one too.", "Energies are from the Fermi level, and states are counted down to −12 eV, or −17 for La 5d, Ga 4s and Ga 4p. A shell may have gaps between its marks, so its centre is a mean and needn't be a level. Weight in a distant band can pull a mark far out, and the centre too.", "Densities of states are of both spins, and are converged to about 5%, except beside narrow peaks and in dips. Those at the Fermi level are averaged over about 0.1 eV, so beside a steep edge they take in its tail.", "The rest of the states lies in shells that aren't named, such as most elements' outer s, or in no orbital, as between the atoms. Most metals' empty p shells aren't projected on, so their neighbours' counts and shares take in part of that weight.", "The d shell of La is wide enough to take in part of the neighbours' states, so its weight in the filled states and at the Fermi level can be too high.", "The f shell of La is empty in the free atom, so its count is mixed in from other states, and its weight in the filled states and at the Fermi level depends much on the projection."], "values": {"filled_shells": {"La 5d": {"electrons_per_atom": 2.3, "centre_eV": -2.45, "lower_mark_eV": -5.7, "upper_mark_eV": -0.4}, "La 4f": {"electrons_per_atom": 0.2, "centre_eV": -1.62, "lower_mark_eV": -3.3, "upper_mark_eV": -0.3}, "Ni 3d": {"electrons_per_atom": 8.9, "centre_eV": -1.82, "lower_mark_eV": -2.7, "upper_mark_eV": -0.9}, "Ga 4s": {"electrons_per_atom": 1.1, "centre_eV": -6.56, "lower_mark_eV": -8.7, "upper_mark_eV": -2.5}, "Ga 4p": {"electrons_per_atom": 2.2, "centre_eV": -2.92, "lower_mark_eV": -7.7, "upper_mark_eV": -0.5}}, "states_at_the_fermi_level_per_eV_per_atom": 0.64, "mean_states_per_eV_per_atom_in_ranges_from_the_fermi_level": {"−1.5 to 0 eV": 1.14, "−0.3 to 0 eV": 0.71, "0 to 0.3 eV": 0.63, "0 to 1.5 eV": 0.64}, "shares_at_the_fermi_level_percent": {"Ni 3d": 35, "La 5d": 32, "Ga 4p": 17, "La 4f": 3, "Ga 4s": 2, "the rest": 12}, "states_at_the_fermi_level_per_eV_per_atom_of_its_element": {"La 5d": 0.71, "La 4f": 0.071, "Ni 3d": 0.52, "Ga 4s": 0.043, "Ga 4p": 0.37}}, "structure": {"cell": {"a": 4.112, "b": 17.993, "c": 7.029}, "sites": [["La", "4c", 0, 0.0621, 0.25], ["La", "4c", 0, 0.8539, 0.25], ["Ni", "4c", 0, 0.2273, 0.25], ["Ni", "8f", 0, 0.4407, 0.0683], ["Ga", "8f", 0, 0.3062, 0.5609]], "relaxed_in": "r²SCAN", "starting_structure": "a calculated one from the Alexandria database"}, "ground_state": {"method": "r²SCAN", "program": "our DFT code", "energy_above_hull_meV_per_atom": 88, "magnetic_order": "none"}, "notes_on_the_results": {"notes": ["Within 1.5 eV of the Fermi level the density of states, per eV and atom and averaged over about 0.1 eV, is highest (2.45) at −1.30 eV. It stays above half of that from −2.83 to −1.07 eV, which reaches beyond those 1.5 eV. Within 1.5 eV of the Fermi level it is lowest (0.52) at +0.60 eV."]}, "run_times": {"this_property": ["Our DFT code, r²SCAN single point with density of states (14 atoms, 405 k-points, 2,560-point k-mesh for the density of states): 2.4 min on 16 vCPUs (Intel Xeon)."]}}